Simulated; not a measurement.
{"formula": "Sr2ErPaS6", "space_group": "P2_1/c", "property": "effective masses", "method": {"name": "r²SCAN+rVV10 without spin–orbit coupling or phonons, as the bare bands' conductivity masses, averaged over each edge's carriers at 300 K", "program": "Our DFT code and BoltzTraP2 26.3.1"}, "notes": ["A carrier's mass is the harmonic mean over directions.", "The distance to the next band is the least at one k-point, among the states within 0.1 eV of the edge.", "A density-of-states mass gives the effective density of states at 300 K, and can lie under the conductivity mass where a band isn't parabolic.", "Real 4f levels, which are left out, can lie within the gap, and then take the place of a band edge.", "Values are capped at 50 mₑ. A heavier mass is only rough, and the interpolation's noise can make it far too light.", "In reality an actinide's 5f bands are much changed by spin–orbit coupling and by correlation, which are left out, so the figures for any edge that is made of them are only a rough guide.", "Coordinates of k are in the reciprocal axes of the conventional cell.", "The remaining notes are on the crystal's structure and ground state.", "Few compounds of Pa have been made, so a missing competing phase is likelier than usual.", "Er is calculated as trivalent, with its 4f electrons held in the core, so their moment and levels are left out. Its PAW file is pslibrary's, regenerated with an added f projector that was set by agreement with VASP.", "The gap in r²SCAN+rVV10 is usually too narrow, but the 4f levels that are left out, above all Pr's and Tb's, can really lie inside a wide gap, and make the real one narrower still.", "With spin–orbit coupling a gap in r²SCAN+rVV10 is usually too narrow, so it needn't be nearer the real one than the gap without.", "The ground state's values with spin–orbit coupling are our DFT code's without it, plus the changes that VASP finds in r²SCAN, since our DFT code can't add it with our PAW files that hold 4f electrons in the core."], "caution": "Some of these results are doubtful; see the notes after them.", "structure": {"cell": {"a": 6.885, "b": 7.39, "c": 12.145, "beta": 124.14}, "sites": [["Sr", "4e", 0.2215, 0.0814, 0.7487], ["Er", "2a", 0, 0, 0], ["Pa", "2d", 0.5, 0, 0.5], ["S", "4e", 0.1324, 0.1912, 0.4419], ["S", "4e", 0.2552, 0.6969, 0.4398], ["S", "4e", 0.3669, 0.0356, 0.2519]], "relaxed_in": "r²SCAN+rVV10", "starting_structure": "a calculated one from the Alexandria database"}, "values": {"electron_mass_mₑ": "over 50", "electron_masses_by_direction_mₑ": {"along a": 41, "normal to the ab plane": "over 50", "along b": "over 50"}, "electron_density_of_states_mass_mₑ": 22, "effective_density_of_conduction_states_at_300_K_per_cm3": 2.7e+21, "conduction_bottom_at": "zone-boundary point k = (0.5, 0, 0)", "distance_to_the_next_conduction_band_eV": 0.0, "hole_mass_mₑ": 2.8, "hole_masses_by_direction_mₑ": {"at 4° from the normal to the ab plane": 1.3, "at 4° from a": 5.9, "along b": 6.5}, "hole_density_of_states_mass_mₑ": 5.1, "effective_density_of_valence_states_at_300_K_per_cm3": 2.9e+20, "valence_top_at": "zone-boundary point k = (0.5, 0, 0)", "distance_to_the_next_valence_band_eV": 0.0}, "ground_state": {"method": "r²SCAN+rVV10", "program": "our DFT code", "energy_above_hull_meV_per_atom": 0, "magnetic_order_without_4f_moments": "none"}, "notes_on_the_results": {"notes": ["Electrons, whose edge lies at the zone-boundary point k = (0.5, 0, 0): 40.8 mₑ along a, 140 normal to the ab plane and 200 along b, with a harmonic mean of 82. Their density-of-states mass, with all bands and valleys, is 22.4 mₑ. Two bands meet at the edge, to within 5 meV.", "The remaining notes are on the crystal's structure and ground state.", "The ground state's band edges weren't searched for again with spin–orbit coupling, so its gap with that may be too wide."], "on_the_method": {"known_error": "We have no test on bands as narrow as its electrons', whose masses depend strongly on the functional, and whose real carriers often hop as small polarons."}}, "run_times": {"this_property": ["Our DFT code, r²SCAN+rVV10 single point with band energies, 6 runs (20 atoms, 24 k-points): from 17 s (bands at 58 k-points) to 57 s (bands at 320 k-points) on 16 vCPUs (Intel Xeon), summing to 3.7 min.", "BoltzTraP2, band interpolation and Boltzmann transport (20 atoms, 19 bands, 542 irreducible k-points): 19 s on 4 vCPUs (AMD EPYC).", "Together these used 61 vCPU-minutes."]}}